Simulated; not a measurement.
{"formula": "BaCoPuO6", "space_group": "P-31c", "property": "relaxed structure and formation energy", "method": {"name": "r²SCAN+U (U = 2.3 eV on Co)", "program": "dft", "known_error": "On oxides and halides with a U in our tests, it missed measured formation enthalpies by 0.03 eV per atom and volumes by 1% on average."}, "notes": ["A learned potential took the relaxation's first steps, and DFT finished it. No distortion of lower symmetry was looked for, except any that an order of spins or orbitals brings, so the crystal may be unstable against one.", "The values with spin–orbit coupling rest on a further run, with no atom moved and the spins started along c. All the others leave it out. With Pa to Cm we haven't tested the coupling's effect on the formation energy against measurement, and it can differ much between functionals and between programs.", "The hull is built from a list of measured and predicted phases of these elements, in the same method. Most of those were relaxed by a learned potential and then loosely by DFT, which in a few left the potential's cell as it was.", "The energies of the metals with a U, and of O₂, F₂ and Cl₂, each have a shift that is fitted to measured formation enthalpies.", "The density takes Pu's mass number as 244.", "The formation energy is relative to bcc Ba, Co's fitted energy, distorted δ-Pu (not its usual form, antiferromagnetic in r²SCAN, unlike the real metal) and O₂'s fitted energy.", "Our list of phases has no other structure of this formula, so none was compared.", "A partly filled 5f shell has several states in r²SCAN, and a calculation can end in one that is up to 0.1 eV per atom above the lowest, with another gap and another ranking of the magnetic orders.", "The moments on plutonium are the spins alone, without the orbital moment, which opposes the spin and is usually as large or larger. The real moments on plutonium, and their order, may be quite different, or they may vanish.", "Plutonium has no stable isotope, so this crystal is radioactive.", "With spin–orbit coupling a gap in r²SCAN+U is usually too narrow, so it needn't be nearer the real one than the gap without.", "r²SCAN+U can choose the wrong magnetic order, or give one to a crystal that really has none."], "caution": "Some of these results are doubtful; see the notes after them.", "values": {"formation_energy_eV_per_atom": -2.33, "energy_above_hull_meV_per_atom": 91, "band_gap_eV": 1.38, "gap_is_direct": false, "least_direct_gap_eV": 1.41, "density_g_per_cm3": 6.57, "volume_Å3_per_atom": 15.07, "magnetic_order": "ferromagnetic", "kind_of_order_is_decided_in_this_method": false, "net_moment_μB_per_formula_unit": 1.0, "formation_energy_with_spin_orbit_eV_per_atom": -2.404, "band_gap_with_spin_orbit_eV": 0.94, "dimensions_of_bonding": 3, "is_polar": false, "nearest_neighbours_Å": {"Co–O": 1.92, "Pu–O": 2.0, "Ba–O": 2.67}, "neighbours": {"Ba": "6 O at 2.67 Å [BaO₆ octahedron, angles 76 to 104°]", "Co": "6 O at 1.92 Å [CoO₆ octahedron, angles 84 to 95°]", "Pu": "6 O at 2.00 Å [PuO₆ octahedron, angles 80 to 95°]", "O": "1 Co at 1.92 Å, 1 Pu at 2.00 Å and 1 Ba at 2.67 Å"}, "shortest_distances_of_other_pairs_Å": {"Co–Pu": 2.97}, "lowest_mixture_of_other_formulas": [{"formula": "BaPuO4", "space_group": "Pbcm", "share_of_atoms": 0.667, "formation_energy_eV_per_atom": -3.123, "structure_is_by_analogy": true}, {"formula": "Co3O4", "space_group": "Fd-3m", "share_of_atoms": 0.259, "formation_energy_eV_per_atom": -1.309, "structure_is_from": "the Materials Project"}, {"formula": "O2", "share_of_atoms": 0.074}], "energy_above_that_mixture_meV_per_atom": 91}, "structure": {"cell": {"a": 5.14, "c": 11.853}, "sites": [["Ba", "2b", 0, 0, 0], ["Co", "2c", "1/3", "2/3", 0.25], ["Pu", "2d", "2/3", "1/3", 0.25], ["O", "12i", 0.0121, 0.376, 0.1575]], "relaxed_in": "r²SCAN+U (U = 2.3 eV on Co)", "before_relaxation": {"source": "a calculated one from the Alexandria database", "space_group": "P-31c", "cell": {"a": 5.191, "c": 11.962}, "sites": [["Ba", "2b", 0, 0, 0], ["Co", "2c", "1/3", "2/3", 0.25], ["Pu", "2d", "2/3", "1/3", 0.25], ["O", "12i", 0.0117, 0.3777, 0.157]]}}, "notes_on_the_results": {"notes": ["The lowest orders that were compared lie within 1 meV per magnetic atom of each other, so in this method the crystal would order only below about 10 K, if at all, unless other pairs of spins couple more strongly.", "Through its 6 O, Ba shares corners with 6 Co and 6 Pu. Through its 6 O, Co shares edges with 3 Pu, and corners with 6 Ba. Through its 6 O, Pu shares edges with 3 Co, and corners with 6 Ba.", "The magnetic order is undecided, since the lowest states are too close to rank with confidence.", "Occupations of the d shells' natural orbitals, out of 1 for each spin, with U = 2.3 eV on Co: Co, 0.98 × 2, 0.97, 0.35 × 2 in both spins.", "The band gap runs from the top of the valence bands at Γ in the minority spin to the bottom of the conduction bands at M in the other. The least direct gap within one spin lies at Γ. r²SCAN puts the filled 5f levels of plutonium too high and the empty ones too low, so the real gap may be much wider than r²SCAN's, as it was by 1.5 to 2 eV in our tests of three dioxides."]}, "run_times": {"relaxation_and_ground_state": ["The learned potential PET-OMat, first guess at the structure, which DFT may not use (18 atoms): 8 s on 4 vCPUs (Intel Xeon).", "r²SCAN+U single point, 9 runs (18 atoms): from 21 s (32 k-points, light settings) to 2.4 min (48 k-points, spin-polarised) on 4 vCPUs (Intel Xeon), summing to 12 min.", "r²SCAN+U single point, 19 runs (spin-polarised): from 21 s (18 atoms, 75 k-points, light settings) to 5.1 min (36 atoms, 16 k-points, light settings) on 16 vCPUs, summing to 28 min.", "r²SCAN+U search for the lowest filling of the orbitals, 2 runs (18 atoms, 12 k-points, spin-polarised, light settings): 6.9 to 7.7 min each on 4 vCPUs (Intel Xeon).", "r²SCAN+U relaxation, 4 runs (18 atoms, spin-polarised): from 2.6 min (48 k-points, 7 steps) to 6.3 min (256 k-points, 2 steps) on 16 vCPUs (Intel Xeon), summing to 16 min.", "r²SCAN+U single point with band energies, 2 runs (18 atoms, 256 k-points, spin-polarised): 3.5 min (bands at 9 k-points) and 5.2 min (bands at 35 k-points) on 16 vCPUs (Intel Xeon).", "r²SCAN+U single point with band energies (18 atoms, 32 k-points, bands at 8 k-points, spin-polarised): 4.9 min on 4 vCPUs (Intel Xeon).", "r²SCAN+U+SOC single point with band energies, 2 runs (18 atoms, 32 k-points): 4.5 min (bands at 8 k-points) and 11 min (with a search for the band edges over many further k-points) on 16 vCPUs (Intel Xeon).", "Together these used 20 vCPU-hours."]}}